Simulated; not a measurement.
{"formula": "CaZrO3", "space_group": "Pnma", "property": "electric field gradients and quadrupole couplings", "method": {"name": "r²SCAN", "program": "dft", "known_error": "In our tests on 74 crystals, 83 quadrupole couplings of various elements lay typically 10% from the measured ones, and within 25% four times in five, though small ones can be far off."}, "notes": ["The gradients are for atoms at rest. Vzz is the tensor's principal value of largest size. A coupling is the size of eQVzz/h, for the isotope's tabulated quadrupole moment Q (Stone, IAEA, INDC(NDS)-0833, 2021). A site's number counts its element's sites in the structure's order.", "The remaining notes are on the crystal's structure and ground state.", "The gap in r²SCAN is typically 20 to 30% too narrow, by our tests."], "caution": "The crystal's structure or ground state is in some doubt; see the notes after the results.", "values": {"sites": {"Ca": {"Vzz_1e21_V_per_m2": -2.58, "asymmetry": 0.37, "isotope": "43Ca", "quadrupole_coupling_size_MHz": 2.54, "highest_NQR_line_MHz": 0.538}, "Zr": {"Vzz_1e21_V_per_m2": 2.49, "asymmetry": 0.49, "isotope": "91Zr", "quadrupole_coupling_size_MHz": 10.6, "highest_NQR_line_MHz": 3.05}, "O1": {"Vzz_1e21_V_per_m2": 0.55, "asymmetry": 0.14, "Vzz_axis": "at 86° to its shortest bond (to Zr)", "isotope": "17O", "quadrupole_coupling_size_MHz": 0.339, "highest_NQR_line_MHz": 0.101}, "O2": {"Vzz_1e21_V_per_m2": 1.48, "asymmetry": 0.12, "Vzz_axis": "at 87° to its shortest bond (to Zr)", "isotope": "17O", "quadrupole_coupling_size_MHz": 0.916, "highest_NQR_line_MHz": 0.274}}}, "structure": {"cell": {"a": 5.77, "b": 8.013, "c": 5.579}, "sites": [["Ca", "4c", 0.0516, 0.25, 0.4861], ["Zr", "4a", 0, 0, 0], ["O", "4c", 0.4583, 0.25, 0.6079], ["O", "8d", 0.2002, 0.5573, 0.6976]], "relaxed_in": "r²SCAN", "starting_structure": "a measured one from the Crystallography Open Database"}, "ground_state": {"method": "r²SCAN", "program": "dft", "energy_above_hull_meV_per_atom": 0, "magnetic_order": "none"}, "notes_on_the_results": {"notes": ["By Löwdin's projections, O1's p orbital along the axis of Vzz holds 1.68 electrons, and the two across it 1.68 each on average; O2's p orbital along the axis of Vzz holds 1.67 electrons, and the two across it 1.68 each on average. These counts move charge from anions to cations, so they compare only between sites with like neighbours, and to about 0.03 electron. So small an imbalance says little about the gradient.", "The remaining notes are on the crystal's structure and ground state.", "Learned potentials relaxed some other structures of this formula and put them higher, and DFT didn't calculate them, so one may still be lower."]}, "run_times": {"this_property": ["r²SCAN single point with electric field gradients (20 atoms, 150 k-points): 12 s on 4 vCPUs (AMD EPYC).", "r²SCAN single point (20 atoms, 150 k-points): 24 s on 4 vCPUs (AMD EPYC).", "Together these used 2.4 vCPU-minutes."]}}